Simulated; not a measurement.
{"formula": "BeCdGe2As4", "space_group": "I-4", "property": "Seebeck coefficient against doping and temperature", "of": {"carriers": "holes"}, "method": {"name": "Boltzmann equation at a constant relaxation time, on r²SCAN's bands with spin–orbit coupling", "program": "The DFT code and BoltzTraP2 26.3.1", "known_error": "In our tests on 18 doped crystals with gaps under 1 eV in r²SCAN, it missed 76 measured coefficients by 24 μV/K in the median, and nine in ten by under 100."}, "notes": ["BoltzTraP2 interpolated the bands from 261 k-points that symmetry leaves distinct, and misses further points near the edges by about 1 meV.", "Each mass is that of one parabolic band with as many holes and the same conductivity or Seebeck coefficient. Those are of the holes alone, and count the undoped crystal's own among them.", "The values without an axis are for grains of all orientations side by side.", "While one sign of carrier conducts, the coefficient depends on how the relaxation time changes with energy, and not on its length. The second set of values has scattering in proportion to the density of states, which in doped crystals missed measurements by more, nearly always falling short, and sometimes had the wrong sign.", "Doping only moves the Fermi level in the static crystal's bands, which is crude at 10²¹ per cm³. Phonon drag and polarons are left out, and whether the crystal can be so doped or so heated isn't calculated."], "caution": "Some of these results are doubtful; see the notes after them.", "values": {"net_doping_per_cm3": [1e+18, 1e+19, 1e+20, 1e+21], "seebeck_coefficient_microvolt_per_K": {"300 K": [372, 214, 104, 43], "600 K": [514, 349, 187, 82], "900 K": [57, 396, 252, 116]}, "seebeck_coefficient_with_scattering_by_density_of_states_microvolt_per_K": {"300 K": [228, 79, 43, 15], "600 K": [357, 202, 85, 29], "900 K": [-106, 235, 132, 44]}, "seebeck_coefficient_by_axis_microvolt_per_K": {"a": {"300 K": [362, 208, 103, 43], "600 K": [509, 346, 185, 83], "900 K": [30, 390, 250, 116]}, "c": {"300 K": [400, 229, 104, 42], "600 K": [527, 358, 191, 82], "900 K": [125, 408, 255, 116]}}, "conductivity_over_relaxation_time_1e18_per_ohm_m_s": {"300 K": [0.08, 0.7, 6.0, 49], "600 K": [0.064, 0.61, 5.7, 49], "900 K": [0.21, 0.59, 5.4, 47]}, "conductivity_over_relaxation_time_by_axis_1e18_per_ohm_m_s": {"a": {"300 K": [0.089, 0.75, 6.2, 50], "600 K": [0.068, 0.65, 5.9, 50], "900 K": [0.23, 0.62, 5.6, 48]}, "c": {"300 K": [0.061, 0.59, 5.4, 48], "600 K": [0.057, 0.55, 5.2, 47], "900 K": [0.18, 0.54, 5.0, 45]}}, "undoped_seebeck_coefficient_microvolt_per_K": {"300 K": -205, "600 K": -150, "900 K": -98}, "undoped_seebeck_coefficient_with_scattering_by_density_of_states_microvolt_per_K": {"300 K": 25, "600 K": -218, "900 K": -203}, "undoped_seebeck_coefficient_by_axis_microvolt_per_K": {"a": {"300 K": -187, "600 K": -167, "900 K": -123}, "c": {"300 K": -254, "600 K": -106, "900 K": -29}}, "undoped_conductivity_over_relaxation_time_1e18_per_ohm_m_s": {"300 K": 2.7e-05, "600 K": 0.018, "900 K": 0.22}, "undoped_conductivity_over_relaxation_time_by_axis_1e18_per_ohm_m_s": {"a": {"300 K": 3e-05, "600 K": 0.019, "900 K": 0.24}, "c": {"300 K": 2.2e-05, "600 K": 0.015, "900 K": 0.18}}, "undoped_carriers_of_each_sign_per_cm3": {"300 K": 130000000000000.0, "600 K": 1e+17, "900 K": 1.4e+18}, "fermi_level_below_the_valence_band_top_eV": {"300 K": [-0.03, 0.04, 0.15, 0.39], "600 K": [-0.16, -0.03, 0.11, 0.38], "900 K": [-0.26, -0.13, 0.06, 0.35]}, "conductivity_mass_in_electron_masses": {"300 K": [0.35, 0.4, 0.47, 0.57], "600 K": [0.45, 0.46, 0.49, 0.58], "900 K": [0.5, 0.5, 0.52, 0.6]}, "seebeck_mass_in_electron_masses": {"300 K": [0.39, 0.5, 0.81, 1.4], "600 K": [0.72, 0.75, 0.92, 1.4], "900 K": [0.96, 0.97, 1.1, 1.4]}, "highest_power_factor_over_relaxation_time_1e10_W_per_m_K2_s": {"300 K": 9.0, "600 K": 33, "900 K": 63}, "doping_at_that_power_factor_per_cm3": {"300 K": 1e+21, "600 K": 1e+21, "900 K": 1e+21}, "seebeck_coefficient_at_that_power_factor_microvolt_per_K": {"300 K": 43, "600 K": 82, "900 K": 116}, "with_a_coefficient_of_at_least_100_microvolt_per_K": {"highest_power_factor_over_relaxation_time_1e10_W_per_m_K2_s": {"300 K": 6.5, "600 K": 30}, "doping_at_that_power_factor_per_cm3": {"300 K": 1e+20, "600 K": 6e+20}, "seebeck_coefficient_at_that_power_factor_microvolt_per_K": {"300 K": 100, "600 K": 101}}, "gap_of_these_bands_eV": 0.54}, "structure": {"cell": {"a": 5.66, "c": 11.203}, "sites": [["Be", "2a", 0, 0, 0], ["Cd", "2c", 0, 0.5, 0.25], ["Ge", "2b", 0, 0, 0.5], ["Ge", "2d", 0, 0.5, 0.75], ["As", "8g", 0.2254, 0.2497, 0.8849]], "relaxed_in": "r²SCAN", "starting_structure": "a calculated one from the Open Quantum Materials Database"}, "ground_state": {"method": "r²SCAN", "program": "dft", "energy_above_hull_meV_per_atom": 39, "magnetic_order": "none"}, "notes_on_the_results": {"notes": ["The undoped crystal's own electrons and holes change the coefficient by 10 μV/K or more up to 10¹⁸ per cm³ at 600 K and up to 10¹⁹ at 900 K, and the second set's often at heavier doping and lower temperature too. Those values hang on the gap, and on giving electrons and holes the same relaxation time. r²SCAN usually makes a gap too narrow. HSE06 gives these bands a gap of 0.91 eV.", "The bands have a gap of 0.54 eV, against a gap of 0.64 eV without spin–orbit coupling.", "Within 0.3 eV of their top, the valence bands have maxima at Γ (one valley) and at Γ (one valley, 0.10 eV lower).", "The undoped values hang on the gap, and the coefficient above all on the assumption that electrons and holes have the same relaxation time. At 300 K the two sets disagree even in its sign, so the bands alone don't settle it. At 300 K they hold only for a perfect crystal, since a real one's defects can outnumber so few carriers. At 300 K the coefficient can be tens of μV/K off, since the sums count no state over 18 kT from the Fermi level.", "The highest power factor is sought among the dopings of 10¹⁷ to 10²¹ per cm³ that give the coefficient the carriers' own sign, and leave the Fermi level within 0.5 eV of the gap. At 300, 600 and 900 K it is still rising at one of those limits. At 300 and 600 K its coefficient is under 100 μV/K in size, so the carriers' own conduction of heat would leave a poor thermoelectric.", "The remaining notes are on the crystal's structure and ground state.", "At its size, the gap in r²SCAN is typically 20 to 40% too narrow, by our tests, and can be under half the real one."]}, "run_times": {"this_property": ["r²SCAN+SOC single point with band energies, 4 runs (8 atoms, 5×5×5 k-mesh): from 13 s (bands at 34 k-points) to 36 s (bands at 127 k-points) on 16 vCPUs (AMD EPYC), summing to 95 s.", "BoltzTraP2, band interpolation and Boltzmann transport (8 atoms, 14 bands, 261 irreducible k-points): 17 s on 4 vCPUs (AMD EPYC).", "BoltzTraP2, band interpolation and search for valleys (8 atoms, 14 bands, 261 irreducible k-points): 14 s on 4 vCPUs (AMD EPYC).", "Together these used 27 vCPU-minutes."]}}